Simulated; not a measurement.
{"formula": "Y5Sn3S", "space_group": "P6_3/mcm", "property": "electric field gradients and quadrupole couplings", "method": {"name": "r²SCAN", "program": "dft", "known_error": "In our tests on 74 crystals, 83 quadrupole couplings of various elements lay typically 10% from the measured ones, and within 25% four times in five, though small ones can be far off."}, "notes": ["The gradients are for atoms at rest. Vzz is the tensor's principal value of largest size. A coupling is the size of eQVzz/h, for the isotope's tabulated quadrupole moment Q (Stone, IAEA, INDC(NDS)-0833, 2021). A site's number counts its element's sites in the structure's order.", "Spin–orbit coupling is left out, which can move the gradients at and beside Sn. In our tests it moved some heavy elements' by next to nothing, and Bi's in Bi₂Se₃ by over half."], "caution": "Some of these results are doubtful; see the notes after them.", "structure": {"cell": {"a": 9.025, "c": 6.686}, "sites": [["Y", "4d", "1/3", "2/3", 0], ["Y", "6g", 0.2445, 0, 0.25], ["Sn", "6g", 0.6023, 0, 0.25], ["S", "2b", 0, 0, 0]], "relaxed_in": "r²SCAN", "starting_structure": "a guess, made by putting other elements into another crystal's structure, and relaxing or resizing it with learned potentials"}, "values": {"sites": {"Y1": {"Vzz_1e21_V_per_m2": -0.9, "asymmetry": 0.0}, "Y2": {"Vzz_1e21_V_per_m2": 4.38, "asymmetry": 0.03}, "Sn": {"Vzz_1e21_V_per_m2": 11.1, "asymmetry": 0.02}, "S": {"Vzz_1e21_V_per_m2": -1.48, "asymmetry": 0.0, "Vzz_axis": "along c", "isotope": "33S", "quadrupole_coupling_size_MHz": 2.48, "highest_NQR_line_MHz": 1.24}}}, "ground_state": {"method": "r²SCAN", "program": "dft", "energy_above_hull_meV_per_atom": 0, "magnetic_order": "none"}, "notes_on_the_results": {"notes": ["By Löwdin's projections, S's p orbital along the axis of Vzz holds 1.58 electrons, and the two across it 1.56 each on average. These counts move charge from anions to cations, so they compare only between sites with like neighbours, and to about 0.03 electron. In our tests an imbalance of under 0.2 electron followed the gradient poorly.", "At Y1, Y2 and Sn, a coarser mesh of k-points may change the gradient by up to a quarter, or by 0.04 × 10²¹ V/m² where it is small."]}, "run_times": {"this_property": ["r²SCAN single point with electric field gradients, 2 runs (18 atoms): 13 s (288 k-points) and 14 s (490 k-points) on 16 vCPUs (AMD EPYC).", "r²SCAN single point (18 atoms, 288 k-points): 17 s on 16 vCPUs (AMD EPYC).", "Together these used 12 vCPU-minutes."]}}